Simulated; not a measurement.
{"formula": "Fr2LiCoF6", "space_group": "C2/m", "property": "relaxed structure and formation energy", "method": {"name": "r²SCAN+U (U = 2.3 eV on Co)", "program": "dft", "known_error": "On oxides and halides with a U in our tests, it missed measured formation enthalpies by 0.03 eV per atom and volumes by 1% on average."}, "notes": ["DFT took every step of the relaxation. No distortion of lower symmetry was looked for, except any that an order of spins or orbitals brings, so the crystal may be unstable against one.", "The values with spin–orbit coupling rest on a further run, with no atom moved and the spins started along c. All the others leave it out.", "The hull is built from a list of measured and predicted phases of these elements, in the same method. Most of those were relaxed by a learned potential and then loosely by DFT, which in a few left the potential's cell as it was.", "The energies of the metals with a U, and of O₂, F₂ and Cl₂, each have a shift that is fitted to measured formation enthalpies.", "In our tests on fluorides of Cr and Co, the method favoured the metal's higher valence by about 0.2 eV per metal atom, which bears on the energy above the hull.", "A label such as Fr1 counts that element's sites, in the structure's order.", "The formation energy is relative to bcc Fr (a calculated form, as the solid has never been made), bcc Li, Co's fitted energy and F₂'s fitted energy.", "Nearly all the compounds of Fr from which the hull is built are copies of like elements' compounds, so a missing competing phase is likelier than usual.", "Francium has no stable isotope, so this crystal is radioactive.", "In our tests on five chlorides and bromides, the gap in r²SCAN with a U was up to 1.5 eV too narrow. We have tested no fluoride, whose gap may be several eV too narrow.", "r²SCAN+U can choose the wrong magnetic order, or give one to a crystal that really has none.", "With a U, an order of the d orbitals can distort a crystal far more than it really does."], "caution": "Some of these results are doubtful; see the notes after them.", "values": {"formation_energy_eV_per_atom": -2.728, "energy_above_hull_meV_per_atom": 10, "band_gap_eV": 2.46, "gap_is_direct": false, "least_direct_gap_eV": 2.5, "density_g_per_cm3": 6.02, "volume_Å3_per_atom": 17.28, "magnetic_order": "ferrimagnetic", "kind_of_order_is_decided_in_this_method": false, "net_moment_μB_per_formula_unit": 0.0, "formation_energy_with_spin_orbit_eV_per_atom": -2.728, "band_gap_with_spin_orbit_eV": 2.39, "dimensions_of_bonding": 3, "is_polar": false, "nearest_neighbours_Å": {"Co–F": 1.85, "Li–F": 1.91, "Fr–F": 3.06}, "neighbours": {"Fr1": "12 F at 3.06 to 3.33 Å [distorted FrF₁₂ anticuboctahedron]", "Fr2": "12 F at 3.13 to 3.37 Å [distorted FrF₁₂ cuboctahedron]", "Li": "5 F (1 at 1.91, 2 at 1.94 and 2 at 2.33 Å) [distorted LiF₅ square pyramid]", "Co1 and Co2": "6 F at 1.85 to 2.00 Å [CoF₆ octahedron, angles 84 to 96°]", "F1": "1 Co at 1.85 Å and 4 Fr (1 at 3.11, 2 at 3.13 and 1 at 3.14 Å)", "F2 and F3": "1 Li at 1.91 to 1.94 Å, 1 Co at 1.98 to 2.00 Å and 4 Fr at 3.06 to 3.37 Å", "F4": "1 Co at 1.90 Å, 1 Li at 2.33 Å and 4 Fr at 3.13 to 3.33 Å"}, "shortest_distances_of_other_pairs_Å": {"Li–Co": 2.79, "Fr–Li": 3.46, "Fr–Co": 3.79}, "lowest_mixture_of_other_formulas": [{"formula": "Fr2CoF5", "space_group": "P4/mmm", "share_of_atoms": 0.8, "formation_energy_eV_per_atom": -2.627, "structure_is_by_analogy": true}, {"formula": "LiF", "space_group": "Fm-3m", "share_of_atoms": 0.2, "formation_energy_eV_per_atom": -3.182, "structure_is_from": "the Materials Project"}], "energy_above_that_mixture_meV_per_atom": 10}, "structure": {"cell": {"a": 11.562, "b": 6.064, "c": 10.391, "beta": 108.44}, "sites": [["Fr", "4i", 0.1385, 0, 0.3867], ["Fr", "4i", 0.2694, 0, 0.854], ["Li", "4i", 0.4599, 0, 0.221], ["Co", "2a", 0, 0, 0], ["Co", "2d", 0, 0.5, 0.5], ["F", "4i", 0.1643, 0, 0.0977], ["F", "4i", 0.3986, 0, 0.6215], ["F", "8j", 0.0306, 0.2386, 0.8822], ["F", "8j", 0.098, 0.2896, 0.622]], "relaxed_in": "r²SCAN+U (U = 2.3 eV on Co)", "before_relaxation": {"source": "a guess, made by putting other elements into another crystal's structure, with its cell estimated from like compounds, by learned potentials and a fit to DFT's volumes", "space_group": "R-3m", "cell": {"a": 6.172, "c": 29.195}, "sites": [["Fr", "6c", 0, 0, 0.1277], ["Fr", "6c", 0, 0, 0.2848], ["Li", "6c", 0, 0, 0.408], ["Co", "3a", 0, 0, 0], ["Co", "3b", 0, 0, 0.5], ["F", "18h", 0.1372, 0.8628, 0.4598], ["F", "18h", 0.1479, 0.8521, 0.0368]]}}, "notes_on_the_results": {"notes": ["The lowest orders that were compared lie within 1 meV per magnetic atom of each other, so in this method the crystal would order only below about 10 K, if at all, unless other pairs of spins couple more strongly.", "The crystal's relaxation began in space group R-3m with 20 atoms in the primitive cell, and didn't keep that symmetry.", "Through its 5 F, Li shares a face with 1 Co, and corners with 2 Co. Through its 6 F, Co1 shares corners with 4 Li. Through its 6 F, Co2 shares faces with 2 Li. That count leaves out Fr.", "Another structure of this formula, one built by analogy with a form of Cs₂LiCoF₆, in space group R-3m, lies 12 meV per atom above the crystal.", "The magnetic order is undecided, since the lowest states are too close to rank with confidence. Its opposed Co moments are equal, as in an antiferromagnet, and it counts as ferrimagnetic only because no symmetry relates their sites.", "Occupations of the d shells' natural orbitals, out of 1 for each spin, with U = 2.3 eV on Co: Co1, majority 1.00 × 3, 0.99 × 2 and minority 1.00, 0.31, 0.18, 0.12 × 2; Co2, majority 1.00 × 3, 0.99 × 2 and minority 1.00, 0.30, 0.24, 0.11, 0.10.", "The electrons with a U may settle in several states, and this is the lowest that a search found in this cell. The orbitals with a U have less symmetry than the starting structure, and the atoms were free to follow.", "The band gap runs from the top of the valence bands at Γ in the spin of the positive moments to the bottom of the conduction bands at the zone-boundary point k = (0.5, 0.5, 0) in the other. The least direct gap within one spin lies at Γ. Here k is in the reciprocal axes of the conventional cell."]}, "run_times": {"relaxation_and_ground_state": ["r²SCAN+U single point, 16 runs (20 atoms): from 16 s (18 k-points, spin-polarised, light settings) to 7.0 min (32 k-points, spin-polarised) on 4 vCPUs, summing to 22 min.", "r²SCAN+U single point, 17 runs: from 17 s (20 atoms, 144 k-points) to 8.2 min (40 atoms, 54 k-points, spin-polarised, light settings) on 16 vCPUs, summing to 38 min.", "r²SCAN+U search for the lowest filling of the orbitals, 3 runs (20 atoms, spin-polarised, light settings): from 13 s (15 k-points) to 7.7 min (16 k-points) on 4 vCPUs (AMD EPYC), summing to 9.4 min.", "r²SCAN+U relaxation, 5 runs (20 atoms): from 63 s (30 k-points, spin-polarised, 2 steps) to 5.5 min (32 k-points, spin-polarised, 14 steps) on 16 vCPUs (Intel Xeon), summing to 14 min.", "r²SCAN+U single point with band energies, 3 runs (20 atoms, spin-polarised): from 25 s (24 k-points, bands at 15 k-points) to 61 s (108 k-points, bands at 79 k-points) on 16 vCPUs (Intel Xeon), summing to 2.3 min.", "r²SCAN+U+SOC single point with band energies (20 atoms, 24 k-points, bands at 15 k-points): 3.3 min on 16 vCPUs (Intel Xeon).", "Together these used 17 vCPU-hours."]}}